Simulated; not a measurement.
{"series": "Binding of C₂H₄NO₂⁻, to give Y(III) with n × glycinate, at a net charge of +3 − n", "what_changes": "the number of ligands, n", "about": "These values are gathered from the members' own records, and the series may have further members that aren't given here. A pair of members is compared in the methods that have both. The methods disagree on it if two put it in opposite orders, each by more than any stated margin, and it's otherwise too close to tell if one is within that margin. Signs are counted likewise. A percentage is null where the mean size is within the margin. Agreement between methods doesn't show that they're right.", "quantities": [{"quantity": "log₁₀ K of binding, with 12 outer waters", "methods_and_checks": ["Single points in def2-TZVPD and SMD water, with any CCSD(T) in a local approximation (DLPNO) and near its basis limit, on B3LYP-D4's structures and vibrations of the lowest forms that a learned potential proposed, at 25 °C. Any CCSD(T) has ωB97M-V's outer waters. All methods share their arrangements, which scatter by about 6 kJ/mol a solute, so small differences between members may be chance. Against 553 binding constants that were measured, or follow from measured constants, ωB97M-V's values with 12 outer waters were 2.5 powers of ten off on average (50% of their mean size), with a mean error of +1.8. The other methods' average misses were: PBE0-D3(BJ) 3.3, r²SCAN-D4 2.9, CCSD(T) 2.5 (on 131). Between like-charged cases that differ only in the ion or the ligand, the 2741 changes were off by 67% of their measured mean size, and 92% of the 1754 of a power of ten or more had the right sign. Within one oxidation state, the 2708 changes were off by 67% of their measured mean size, and 92% of the 1736 of a power of ten or more had the right sign. The check of ωB97M-V, whose marks were 2 powers of ten, 50% and 85%, was missed."], "members": [{"member": "n = 1", "note": "[Y(H₂O)₈]³⁺ + C₂H₄NO₂⁻ ⇌ [Y(C₂H₄NO₂)(H₂O)₆]²⁺ + 2 H₂O.", "ωB97M-V": 5.0, "PBE0-D3(BJ)": 7.1, "r²SCAN-D4": 4.7, "CCSD(T)": 6.3}, {"member": "n = 2", "note": "[Y(C₂H₄NO₂)(H₂O)₆]²⁺ + C₂H₄NO₂⁻ ⇌ [Y(C₂H₄NO₂)₂(H₂O)₄]⁺ + 2 H₂O.", "ωB97M-V": 5.1, "PBE0-D3(BJ)": 4.6, "r²SCAN-D4": 3.6}], "agreement": {"margin": 0.5, "all methods": {"on_each_member's_sign": {"agree": 2, "disagree": 0}, "on_each_pair's_order": {"agree": 0, "disagree": 0, "too_close_to_tell": 1}}, "PBE0-D3(BJ) against ωB97M-V": {"on_each_member's_sign": {"agree": 2, "disagree": 0}, "on_each_pair's_order": {"agree": 0, "disagree": 0, "too_close_to_tell": 1}, "mean_difference": 0.8, "mean_absolute_difference_as_percent_of_the_mean_size": 25.7, "mean_absolute_difference_in_changes_between_members_as_percent_of_their_mean_size": null}, "r²SCAN-D4 against ωB97M-V": {"on_each_member's_sign": {"agree": 2, "disagree": 0}, "on_each_pair's_order": {"agree": 0, "disagree": 0, "too_close_to_tell": 1}, "mean_difference": -0.9, "mean_absolute_difference_as_percent_of_the_mean_size": 17.8, "mean_absolute_difference_in_changes_between_members_as_percent_of_their_mean_size": null}}}, {"quantity": "log₁₀ K of binding, with no outer waters", "methods_and_checks": ["Single points in def2-TZVPD and SMD water, with any CCSD(T) in a local approximation (DLPNO) and near its basis limit, on B3LYP-D4's structures and vibrations of the lowest forms that a learned potential proposed, at 25 °C. Each species' form was chosen by ωB97M-V, allowing for outer waters, and so needn't be its lowest without them, or in another method. Against 553 binding constants that were measured, or follow from measured constants, ωB97M-V's values with no outer waters were 9.3 powers of ten off on average (185% of their mean size), with a mean error of +9.3. The other methods' average misses were: PBE0-D3(BJ) 10.0, r²SCAN-D4 10.1, LC-ωPBE-D3(BJ) 10.4, CCSD(T) 9.1 (on 188). Between like-charged cases that differ only in the ion or the ligand, the 2741 changes were off by 121% of their measured mean size, and 93% of the 1754 of a power of ten or more had the right sign. Within one oxidation state, the 2708 changes were off by 120% of their measured mean size, and 93% of the 1736 of a power of ten or more had the right sign. The check of ωB97M-V, whose marks were 2 powers of ten, 50% and 85%, was missed."], "members": [{"member": "n = 1", "note": "[Y(H₂O)₈]³⁺ + C₂H₄NO₂⁻ ⇌ [Y(C₂H₄NO₂)(H₂O)₆]²⁺ + 2 H₂O.", "ωB97M-V": 10.3, "PBE0-D3(BJ)": 11.0, "r²SCAN-D4": 10.1, "LC-ωPBE-D3(BJ)": 11.3, "CCSD(T)": 11.6}, {"member": "n = 2", "note": "[Y(C₂H₄NO₂)(H₂O)₆]²⁺ + C₂H₄NO₂⁻ ⇌ [Y(C₂H₄NO₂)₂(H₂O)₄]⁺ + 2 H₂O.", "ωB97M-V": 9.9, "PBE0-D3(BJ)": 10.4, "r²SCAN-D4": 9.7, "LC-ωPBE-D3(BJ)": 11.0}], "agreement": {"margin": 0.5, "all methods": {"on_each_member's_sign": {"agree": 2, "disagree": 0}, "on_each_pair's_order": {"agree": 0, "disagree": 0, "too_close_to_tell": 1}}, "PBE0-D3(BJ) against ωB97M-V": {"on_each_member's_sign": {"agree": 2, "disagree": 0}, "on_each_pair's_order": {"agree": 0, "disagree": 0, "too_close_to_tell": 1}, "mean_difference": 0.6, "mean_absolute_difference_as_percent_of_the_mean_size": 5.9, "mean_absolute_difference_in_changes_between_members_as_percent_of_their_mean_size": null}, "r²SCAN-D4 against ωB97M-V": {"on_each_member's_sign": {"agree": 2, "disagree": 0}, "on_each_pair's_order": {"agree": 0, "disagree": 0, "too_close_to_tell": 1}, "mean_difference": -0.2, "mean_absolute_difference_as_percent_of_the_mean_size": 2.0, "mean_absolute_difference_in_changes_between_members_as_percent_of_their_mean_size": null}, "LC-ωPBE-D3(BJ) against ωB97M-V": {"on_each_member's_sign": {"agree": 2, "disagree": 0}, "on_each_pair's_order": {"agree": 0, "disagree": 0, "too_close_to_tell": 1}, "mean_difference": 1.05, "mean_absolute_difference_as_percent_of_the_mean_size": 10.4, "mean_absolute_difference_in_changes_between_members_as_percent_of_their_mean_size": null}}}, {"quantity": "the product's shortest bond from the centre to that ligand, in Å", "methods_and_checks": ["B3LYP-D4 in C-PCM water, with no outer waters. Each species' form was chosen by ωB97M-V, allowing for outer waters, and so needn't be its lowest without them, or in another method."], "members": [{"member": "n = 1", "note": "In [Y(C₂H₄NO₂)(H₂O)₆]²⁺.", "B3LYP-D4": 2.277}, {"member": "n = 2", "note": "In [Y(C₂H₄NO₂)₂(H₂O)₄]⁺.", "B3LYP-D4": 2.297}]}]}